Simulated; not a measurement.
{"material": "amorphous Zr₀.₈Hf₀.₂O₂ on GaN", "family": "amorphous insulators on GaN and silicon carbide", "design": {"channel": "GaN", "host": "Zr", "guest": "Hf", "share": 0.2, "nitrogen": 0}, "what": "band alignment of amorphous Zr₀.₈Hf₀.₂O₂ on GaN(0001)", "method": "The line-up is the mean of 10 stacks in r²SCAN, and the insulator's edges are the median of 6 vibrating cells in dielectric-dependent PBE0. All were quenched with the learned potential PET-MAD. The channel's edges are HSE06's, with spin–orbit coupling. The code is our DFT code, but for the channel's lattice and spin–orbit shift and the permittivity, which are VASP's. The interfaces are abrupt, with no interlayer. A stack has a gap if r²SCAN gives it over 0.3 eV at its one k-point. The others are averaged in, and the barriers are unsound if they are the majority. The optical permittivity is from r²SCAN in VASP.", "check_against_measurements": {"summary": "Barriers for holes were compared with 18 photoemission values from three groups, mostly of simple oxides on GaN. A change of insulator within one group's values was 0.63 eV off, against 1.03 eV for predicting no change, but among the metal oxides alone it was hardly better than predicting no change. Barriers for electrons failed the same check (1.6 eV off, no better than no change), and oxynitrides, the interface's own dipole and the other properties are unchecked.", "properties": {"barrier for holes": {"bar": "missed, with an error in a change of 0.63 eV, where 0.5 was allowed and predicting no change gives 1.03", "least_change_taken_as_resolved": "0.65 eV"}}, "failed": {"barrier for electrons": "an error in a change of 1.63 eV, against a bar of 0.50 and 1.60 for predicting no change"}}, "caveats": ["The hybrid's gaps of these glasses can miss those of real films by about 2 eV either way. Silica's is 9.9 eV against a measured 8.9 (Afanas'ev and Stesmans, 2000), and MgO's barriers on GaN are 2.3 eV for holes and 0.1 for electrons, against a measured 1.2 and 2.8 (Supardan and colleagues, 2019)."], "caution": "Some of these results are doubtful; see the notes after them.", "against_photoemission": "This very pair wasn't compared. In the check's ZrO₂ on GaN, the insulator's conduction edge over the channel's valence edge is 0.32 eV below one group's measured value, and the barrier for holes is 0.75 eV above one group's measured value. This design may miss by another amount.", "percent_of_stacks_with_a_gap": 100.0, "channel_gap_ev": 3.154, "values": {"electron_barrier_ev": 1.224, "hole_barrier_ev": 1.147, "insulator_gap_ev": 5.525, "density_g_cm3": 6.106, "optical_permittivity": 4.51}, "standard_errors_of_sampling": {"electron_barrier_ev": 0.107, "hole_barrier_ev": 0.091, "insulator_gap_ev": 0.081, "density_g_cm3": 0.049, "optical_permittivity": 0.043}, "definitions": "The barrier for holes is the channel's valence edge less the insulator's, and that for electrons is the insulator's conduction edge less the channel's. By our own rule, the glass's valence edge passes over one filled level for every 20 anions, which in oxides usually puts it 0.2 to 0.7 eV under the highest, and with nitrogen can put it further. Its conduction edge passes over up to as many empty levels that are spread over fewer than ten atoms.", "notes_on_the_results": {"known_limit": "Against 12 measured cases on GaN and SiC, ten of this method's conduction edges were within about 0.8 eV, as often high as low. MgO's was about 3 eV too low, and that of an oxide of Al and Ti 1.5 eV too high. So a change in the barrier for electrons between insulators was no better than predicting none. "}, "run_times": ["r²SCAN and HSE06 on the channel's crystal in our DFT code (4 atoms): 11 s on 16 vCPUs (Intel Xeon).", "melt, quench and vibrations of the glass with PET-MAD, 6 runs (105 atoms): 776 to 2,480 s each on 4 vCPUs (AMD EPYC, Intel Xeon).", "r²SCAN relaxation of the glass in our DFT code, 6 runs (105 atoms): 126 to 591 s each on 16 vCPUs (AMD EPYC, Intel Xeon).", "levels of the glass in our DFT code, once with HSE06 and twice with dielectric-dependent PBE0, 6 runs (105 atoms): 230 to 538 s each on 16 vCPUs (AMD EPYC, Intel Xeon).", "melt and quench of the insulator on the channel with PET-MAD, 10 runs (282 atoms): 993 to 2,951 s each on 16 vCPUs (AMD EPYC).", "r²SCAN relaxation of the stack in our DFT code, 10 runs (372 atoms): 330 to 698 s each on 16 vCPUs (AMD EPYC, Intel Xeon)."]}